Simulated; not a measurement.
{"formula": "Cs3BiF6", "space_group": "P2_1/c", "property": "spin–orbit splittings at the band edges", "method": {"name": "r²SCAN with spin–orbit coupling", "program": "dft", "known_error": "In our tests on 11 semiconductors with no atom heavier than tellurium, r²SCAN's split-off energies were typically 5% under the measured ones (in Carrier and Wei, arXiv:cond-mat/0403409), while its gaps are usually too narrow, and its spin splittings have had only one test against measurement (Sakano et al., arXiv:1205.3005)."}, "notes": ["The bands, and so the gap, were made self-consistent with spin–orbit coupling, with no atom moved.", "The crystal has an inversion, which with time reversal keeps every level twofold, so no band's spins are split.", "Coordinates of k are in the reciprocal axes of the conventional cell.", "The remaining notes are on the crystal's structure and ground state.", "Without spin–orbit coupling, the gap in r²SCAN of a compound of Pb, Bi or Po can be far wider than the real one, as it is in PbTe and Bi₂Te₃.", "With spin–orbit coupling a gap in r²SCAN is usually too narrow, so it needn't be nearer the real one than the gap without."], "caution": "The crystal's structure or ground state is in some doubt; see the notes after the results.", "structure": {"cell": {"a": 6.961, "b": 7.217, "c": 12.049, "beta": 125.02}, "sites": [["Cs", "2a", 0, 0, 0], ["Cs", "4e", 0.2322, 0.0459, 0.7477], ["Bi", "2d", 0.5, 0, 0.5], ["F", "4e", 0.1938, 0.1771, 0.4554], ["F", "4e", 0.2631, 0.7464, 0.4331], ["F", "4e", 0.3884, 0.0522, 0.2847]], "relaxed_in": "r²SCAN", "starting_structure": "a calculated one from the Open Quantum Materials Database"}, "values": {"r²SCAN_gap_without_the_coupling_eV": 5.44, "r²SCAN_gap_with_the_coupling_eV": 4.52, "valence_top_at": "zone-boundary point k = (0.5, 0, 0)", "conduction_bottom_at": "zone-boundary point k = (0.5, 0, 0)", "valence_spin_splitting_meV": 0, "valence_spin_splitting_coefficient_α_eV_Å": 0, "conduction_spin_splitting_meV": 0, "conduction_spin_splitting_coefficient_α_eV_Å": 0}, "ground_state": {"method": "r²SCAN", "program": "dft", "energy_above_hull_meV_per_atom": 7, "magnetic_order": "none"}, "notes_on_the_results": {"notes": ["Without the coupling, neither edge is a threefold level that lies clear of the other bands, so no split-off energy is given.", "The remaining notes are on the crystal's structure and ground state.", "The crystal lies 7 meV per atom above another structure of this formula, one built by analogy with a form of Cs₃BiCl₆, in space group C2/c."]}, "run_times": {"this_property": ["r²SCAN+SOC single point with band energies (20 atoms, 24 k-points, with a search for the band edges over many further k-points): 40 s on 16 vCPUs (Intel Xeon)."]}}